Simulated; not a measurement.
{"formula": "BaRh3GeB", "space_group": "Cmcm", "property": "optical response and colour of a metal", "method": {"name": "r²SCAN", "program": "dft", "known_error": "In our tests on 21 metals, its reflectance near 633 nm missed the measured one by 4 percentage points in the median, but by 19 to 28 in copper, TiN and AuAl₂, and in an earlier test by 38 in VN."}, "notes": ["The spectrum is that of independent particles, without local fields or spin–orbit coupling. The free electrons' damping isn't calculated, but taken as 0.1 eV. The transitions between bands are smeared by 0.1 eV, and their lifetimes, which would smooth peaks and dips, are left out.", "A reflectance is a flat surface's at normal incidence, and the colour is that of its mirror reflection in daylight. They and ε are means over polarisations. The film is free-standing and has that mean ε, and the sunlight is AM1.5G. The sphere is far smaller than the wavelength, and a value for a range is a mean over photon energy.", "The lowest plasmon is taken as the first energy at which ε₁ rises through zero with an ε₂ under 2, or under 5 if that zero is sharp. The strongest peak of energy loss can lie far higher. Over 8 eV ε₁ often grazes zero, so the plasmon can be many eV wide, and another zero could have counted. Its energy hasn't been tested against measurement."], "values": {"unscreened_plasma_energy_of_free_electrons_eV": 2.07, "least_unscreened_plasma_energy_over_polarisations_eV": 1.76, "polarisation_of_plasmon_and_onset": "along c", "lowest_plasmon_eV": 12.72, "interband_onset_eV": null, "reflectance_percent": {"450 nm": 47, "550 nm": 49, "633 nm": 50, "650 nm": 51}, "permittivity_at_633_nm": {"ε1": 2.8, "ε2": 18}, "interband_ε2": {"0.5 eV": 42, "0.75 eV": 29, "1 eV": 22, "1.25 eV": 23, "1.5 eV": 24, "2 eV": 18, "3 eV": 11, "5 eV": 6.1}, "colour_CIELAB": {"L*": 75, "a*": 0, "b*": 2, "C*": 2}, "sunlight_absorbed_by_an_opaque_piece_percent": 49, "daylight_through_a_10_nm_film_percent": 26, "width_of_hyperbolic_range_eV": 0.0, "absorption_of_a_small_sphere_in_water_um2_per_um3": {"400 to 700 nm": 16, "700 to 1350 nm": 5.0}, "mean_interband_ε2_from_800_to_2500_nm": 26}, "structure": {"cell": {"a": 5.901, "b": 12.459, "c": 5.839}, "sites": [["Ba", "4c", 0, 0.25, 0.25], ["Rh", "4c", 0, 0.6963, 0.25], ["Rh", "8e", 0.2595, 0, 0], ["Ge", "4c", 0, 0.8945, 0.25], ["B", "4c", 0, 0.5344, 0.25]], "relaxed_in": "r²SCAN", "starting_structure": "a calculated one from the Alexandria database"}, "ground_state": {"method": "r²SCAN", "program": "dft", "energy_above_hull_meV_per_atom": 84, "magnetic_order": "none"}, "notes_on_the_results": {"notes": ["The free electrons' plasma energy is 2.07 eV (2.1 along a, 1.8 along b and 2.3 along c). The plasmon is given for light polarised along c, where the crystal conducts best. That polarisation's ε₁ first rises through zero at 0.47 eV, but with an ε₂ of 56 that is too damped to count as a plasmon. The lowest zero that is sharp, or has little loss, is the plasmon at 12.72 eV.", "For light polarised along c, the ε₂ of the transitions between bands is already over 1 at 0.3 eV, the lowest energy that is looked at, so no onset is given. A clear window, in which it stays under 1 just above the plasmon, is looked for only where the plasmon lies under 5 eV.", "At 633 nm, depending on the polarisation, it reflects 50% along a, 52% along b and 49% along c, a contrast of 2 points by the unrounded values.", "The absorption of a small sphere of it in water has no strong, clear peak between 0.5 and 5 eV, but rises to 61 μm² per μm³ by 5 eV. The sphere's plasmon needs ε₁ near −3.5 and a small ε₂.", "From 2.32 eV to 3.31 eV, ε₁ is negative for one polarisation and positive for another, and that is the widest of several such stretches. But to count as hyperbolic it has to be larger in size than ε₂ in both, and no such range is 0.05 eV wide. Within that stretch it comes nearest at 3.00 eV, where ε is 2.4 + 12i along a, −1.4 + 12i along b and 2.5 + 11i along c."]}, "run_times": {"this_property": ["r²SCAN single point with independent-particle optics (12 atoms, 288 k-points, 144-point k-mesh for the optics, 183 bands, k·p interpolation between the k-points): 3.7 min on 4 vCPUs (Intel Xeon)."]}}